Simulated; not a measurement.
{"formula": "Li2TeCl6", "space_group": "P-31m", "property": "spin–orbit splittings at the band edges", "method": {"name": "r²SCAN with spin–orbit coupling", "program": "dft", "known_error": "In our tests on 11 semiconductors with no atom heavier than tellurium, r²SCAN's split-off energies were typically 5% under the measured ones (in Carrier and Wei, arXiv:cond-mat/0403409), while its gaps are usually too narrow, and its spin splittings have had only one test against measurement (Sakano et al., arXiv:1205.3005)."}, "notes": ["The bands, and so the gap, were made self-consistent with spin–orbit coupling, with no atom moved.", "The crystal has an inversion, which with time reversal keeps every level twofold, so no band's spins are split.", "The remaining notes are on the crystal's structure and ground state.", "The gap of a halide in r²SCAN+rVV10 is typically 25 to 35% too narrow, by our tests.", "With spin–orbit coupling a gap in r²SCAN+rVV10 is usually too narrow, so it needn't be nearer the real one than the gap without."], "structure": {"cell": {"a": 6.38, "c": 5.874}, "sites": [["Li", "2c", "1/3", "2/3", 0], ["Te", "1a", 0, 0, 0], ["Cl", "6k", 0.3335, 0, 0.2415]], "relaxed_in": "r²SCAN+rVV10", "starting_structure": "a calculated one, made by putting other elements into a structure from the Materials Project or the Crystallography Open Database and relaxing it with the learned potential PET-OMat"}, "values": {"r²SCAN_gap_without_the_coupling_eV": 2.93, "r²SCAN_gap_with_the_coupling_eV": 2.62, "valence_top_at": "A", "conduction_bottom_at": "A", "valence_spin_splitting_meV": 0, "valence_spin_splitting_coefficient_α_eV_Å": 0, "conduction_split_off_energy_eV": 0.66, "conduction_spin_splitting_meV": 0, "conduction_spin_splitting_coefficient_α_eV_Å": 0}, "ground_state": {"method": "r²SCAN+rVV10", "program": "dft", "energy_above_hull_meV_per_atom": 9, "magnetic_order": "none"}, "notes_on_the_results": {"notes": ["Without the coupling, the conduction edge at A has three levels within 263 meV. With it, the second pair of levels there lies 617 meV higher than the first, and the third 786 meV higher. That fits one threefold level which the crystal field has split, with a split-off energy of 664 meV, though the levels' orbitals weren't examined.", "Without the coupling, the valence edge isn't a threefold level that lies clear of the other bands, so it gets no split-off energy."]}, "run_times": {"this_property": ["r²SCAN single point, 2 runs (9 atoms): 4 s (4×4×4 k-mesh) and 7 s (252 k-points) on 4 vCPUs (AMD EPYC).", "r²SCAN single point with band energies, 2 runs (9 atoms, 4×4×4 k-mesh): 8 s (bands at 63 k-points) and 12 s (bands at 10 k-points) on 4 vCPUs.", "r²SCAN+SOC single point with band energies (9 atoms, 4×4×4 k-mesh, with a search for the band edges over many further k-points): 4 s on 16 vCPUs (AMD EPYC).", "Together these used 3.1 vCPU-minutes."]}}